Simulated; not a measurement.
{"formula": "Ti3Cu2Zn", "space_group": "P4/mmm", "property": "magnetic ground state among collinear orders", "method": {"name": "r²SCAN", "program": "dft", "known_error": "On metals with no moment on V to Ni or in an f shell in our tests, it told rightly whether a magnet has a net moment or is an antiferromagnet in 4 of 7, gave moments to 7 of 18 that have no magnetic order, and made weak magnets' moments several times too large. Its competing phases and elements may have used any of our builds. Put on one zero, their energies agreed within 0.13 meV per atom in nine of ten, but about one magnetic run in fifty ended in another state."}, "notes": ["The moments are spins alone, and a site's is that within a sphere whose radius is about 0.4 of its atom's shortest bond.", "A label such as Ti1 counts that element's sites, in the structure's order.", "r²SCAN can give a metal moments that are too large, or that the real one lacks, and can choose the wrong order."], "caution": "Some of these results are doubtful; see the notes after them.", "structure": {"cell": {"a": 3.04, "c": 9.57}, "sites": [["Ti", "1a", 0, 0, 0], ["Ti", "2g", 0, 0, 0.3232], ["Cu", "2h", 0.5, 0.5, 0.1655], ["Zn", "1d", 0.5, 0.5, 0.5]], "relaxed_in": "r²SCAN", "starting_structure": "a calculated one from the Alexandria database"}, "values": {"magnetic_order": "antiferromagnetic", "kind_of_order_is_decided_in_this_method": true, "net_moment_μB_per_formula_unit": 0.0, "site_moments_μB": {"Ti1": [0.66, -0.66], "Ti2": [0.65, -0.65], "Cu": [0.09, -0.09]}, "list_of_orders": [{"order": "the ground state's order (spins opposed in none of the Ti1–Ti1 pairs at 3.06 Å, none of the Ti1–Ti2 pairs at 3.06 Å and all of the Ti2–Ti2 pairs at 3.32 Å)", "energy_meV_per_magnetic_atom": -5.2}, {"order": "parallel spins", "energy_meV_per_magnetic_atom": 0}, {"order": "spins opposed in none of the Ti1–Ti1 pairs at 3.06 Å, half of the Ti1–Ti2 pairs at 3.06 Å and all of the Ti2–Ti2 pairs at 3.32 Å", "energy_meV_per_magnetic_atom": 4.0}, {"order": "spins opposed in all of the Ti1–Ti1 pairs at 3.06 Å, none of the Ti1–Ti2 pairs at 3.06 Å and none of the Ti2–Ti2 pairs at 3.32 Å (0.5 μB on Ti)", "energy_meV_per_magnetic_atom": 69}]}, "ground_state": {"method": "r²SCAN", "program": "dft", "energy_above_hull_meV_per_atom": 50}, "notes_on_the_results": {"notes": ["By their coarse meshes of k-points, the list's energies can be several meV off.", "Spins are parallel out to 3.09 Å, and opposed in all of the Ti2–Ti2 pairs at 3.38 Å and in none of the Ti1–Ti1 pairs at 4.30 Å. The spins form (001) layers 3.1 to 3.4 Å apart, three up and three down.", "This is the lowest state found from 15 collinear starts. The list's distances and energies, per Ti, are from rougher runs with fewer k-points, on the structure relaxed from parallel spins. With the two compared states relaxed and with the full k-points, this state lies 5.7 meV per Ti below parallel spins. The list leaves out further states, from +18.8 up."]}}